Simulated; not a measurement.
{"formula": "FeGa2Se4", "space_group": "P-42m", "property": "relaxed structure and formation energy", "method": {"name": "r²SCAN", "program": "dft", "known_error": "On compounds other than oxides and halides in our tests, it missed measured formation enthalpies by 0.06 eV per atom and volumes by 1.6% on average. Its competing phases and elements may have used any of our builds. Put on one zero, their energies agreed within 0.13 meV per atom in nine of ten, but about one magnetic run in fifty ended in another state."}, "notes": ["A learned potential took the relaxation's first steps, and DFT finished it. No distortion of lower symmetry was looked for, except any that an order of spins or orbitals brings, so the crystal may be unstable against one.", "The hull is built from a list of measured and predicted phases of these elements, in the same method. Most of those were relaxed by a learned potential and then loosely by DFT, which in a few left the potential's cell as it was.", "In our tests the cohesive energies of 22 transition metals missed by 0.4 eV per atom on average, and a compound carries its elements' errors in proportion.", "Its gap is called direct or indirect in the zone of the magnetic cell, which is twice as large as the crystal's primitive cell and folds its bands.", "r²SCAN can choose the wrong magnetic order, or give one to a crystal that really has none."], "caution": "Some of these results are doubtful; see the notes after them.", "values": {"formation_energy_eV_per_atom": -0.617, "energy_above_hull_meV_per_atom": 3, "cohesive_energy_eV_per_atom": 3.54, "band_gap_eV": 0.61, "gap_is_direct": false, "least_direct_gap_eV": 1.04, "density_g_per_cm3": 5.0, "volume_Å3_per_atom": 24.24, "magnetic_order": "antiferromagnetic", "kind_of_order_is_decided_in_this_method": true, "net_moment_μB_per_formula_unit": 0.0, "dimensions_of_bonding": 3, "is_polar": false, "nearest_neighbours_Å": {"Ga–Se": 2.43, "Fe–Se": 2.45}, "neighbours": {"Fe": "4 Se at 2.45 Å [FeSe₄ tetrahedron]", "Ga": "4 Se at 2.43 Å [GaSe₄ tetrahedron, angles 105 to 116°]", "Se": "2 Ga at 2.43 Å and 1 Fe at 2.45 Å"}, "shortest_distances_of_other_pairs_Å": {"Ga–Ga": 3.85, "Fe–Ga": 3.95}, "lowest_mixture_of_other_formulas": [{"formula": "Ga2Se3", "space_group": "Cc", "share_of_atoms": 0.714, "formation_energy_eV_per_atom": -0.704, "structure_is_from": "the Materials Project"}, {"formula": "FeSe", "space_group": "P4/nmm", "share_of_atoms": 0.286, "formation_energy_eV_per_atom": -0.411, "structure_is_from": "the Materials Project"}], "energy_above_that_mixture_meV_per_atom": 3}, "structure": {"cell": {"a": 5.442, "c": 5.73}, "sites": [["Fe", "1a", 0, 0, 0], ["Ga", "2f", 0.5, 0, 0.5], ["Se", "4n", 0.2619, 0.2619, 0.2418]], "relaxed_in": "r²SCAN", "before_relaxation": {"source": "a calculated one from the Materials Project", "space_group": "P-42m", "cell": {"a": 5.517, "c": 5.745}, "sites": [["Fe", "1a", 0, 0, 0], ["Ga", "2f", 0.5, 0, 0.5], ["Se", "4n", 0.2588, 0.2588, 0.2374]]}}, "notes_on_the_results": {"notes": ["Through its 4 Se, Fe shares corners with 8 Ga. Through its 4 Se, Ga shares corners with 4 Fe and 4 Ga (Ga–Se–Ga 105°).", "The formation energy is relative to ferromagnetic bcc Fe, α-Ga and trigonal Se.", "Another structure of this formula, one built by analogy with a form of MnGa₂Se₄, in space group I-4, lies 9 meV per atom above the crystal.", "The relaxed crystal is itself among the listed phases, one from the Materials Project, and the Materials Project or the COD lists a sample in its space group.", "Without a U, the gap in r²SCAN of a compound with moments on an open d shell can be several times too narrow."]}, "run_times": {"relaxation_and_ground_state": ["r²SCAN single point, 11 runs: from 8 s (7 atoms, 108 k-points, light settings) to 29 s (7 atoms, 250 k-points, spin-polarised) on 4 vCPUs (AMD EPYC), summing to 3.5 min.", "r²SCAN single point (14 atoms, 128 k-points, spin-polarised): 14 s on 16 vCPUs (AMD EPYC).", "r²SCAN relaxation (7 atoms, 250 k-points, spin-polarised, 6 steps): 16 s on 16 vCPUs (AMD EPYC).", "r²SCAN single point with band energies, 2 runs (14 atoms, 128 k-points, spin-polarised): 23 s (bands at 8 k-points) and 47 s (bands at 94 k-points) on 16 vCPUs (AMD EPYC).", "Together these used 41 vCPU-minutes."]}}